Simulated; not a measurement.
{"material": "amorphous SiO₂/largely crystalline HfO₂ with an oxide layer of 50% Ca and 50% Pb", "family": "dipole layers between amorphous silica and largely crystalline hafnia", "design": {"dopant": "Ca", "codopant": "Pb", "share": 50}, "added_cations_1e14_per_cm2": {"Ca": 3.63, "Pb": 3.63}, "method": "Learned potentials made this structure. NEP89 quenched the two films, and PET-MAD relaxed them, and then, with every mass set to 25 u, melted the middle of the stack at 5000 K, held it at 3200 K for 4.5 ps, cooled it to 1400 K in 9 ps and then to 100 K, and relaxed it. r²SCAN at 500 eV (PAW, Γ point, dipole correction) then relaxed it for up to 12 steps, towards 0.12 eV/Å. Atoms tagged 0 stayed where the potentials put them, and those tagged 2 moved as one body. The undoped stacks' and crystalline oxides' values were calculated beforehand in the DFT code, with the same PAW files. A threshold shift is the vacuum step of a blank, which is the same stack with a layer of HfO₂, less this stack's.", "check_against_measurements": "This method missed its check: for six elements, differences between mean shifts were 0.32 V off, where 0.25 was allowed and predicting no change gives 0.44. That supports a large change's direction, and not its size. The other quantities are unchecked. No measured shift was compared for Ca. No measured shift was compared for Pb.", "limits": "There is no silicon channel, gate metal or fixed charge, and the layer was put at the interface by hand. The potentials have no explicit long-range electrostatics. PET-MAD's energies favour large dipoles more than r²SCAN's do, so it probably exaggerates differences between layers. The slab's free faces can set its gap. The melt's height is fixed by an assumed volume for each oxide, which the added thickness mostly repeats.", "note": "This is one small glass. Its step scatters from glass to glass by 0.6 to 1.2 V, depending on the layer, so only the mean of many is a prediction. A state's shares are as the DFT code divides it among the atoms, and another division would give other shares.", "zero_of_the_shifts": "The blank only adds HfO₂ to HfO₂, which should shift nothing, yet its vacuum step lies 0.26 ± 0.05 V from that of the stack with no layer, for an unknown cause. So the zero of these shifts is unsure by about that much, and those from the blank were mostly more negative than the measured ones.", "threshold_shift_of_all_cells_V": {"mean": -0.841, "standard_error": 0.073, "cells": 128, "mean_from_the_stack_with_no_layer": -0.576}, "r2SCAN": {"vacuum_step_hafnia_less_silica_eV": -0.528, "slab_gap_eV": 3.755, "highest_filled_state_shares": {"Si": 0.01, "O": 0.71, "Hf": 0.05, "Ca": 0.0, "Pb": 0.23}, "lowest_empty_state_shares": {"Si": 0.02, "O": 0.42, "Hf": 0.04, "Ca": 0.14, "Pb": 0.39}, "threshold_shift_V": -1.015, "largest_force_left_eV_per_angstrom": 0.104, "dopants": {"Ca": {"effective_coordination_number": 4.32, "oxygen_bond_angstrom": 2.3, "share_of_its_oxygens_on_Si": 0.53, "share_of_its_oxygens_on_Hf": 0.53}, "Pb": {"effective_coordination_number": 3.9, "oxygen_bond_angstrom": 2.391, "share_of_its_oxygens_on_Si": 0.27, "share_of_its_oxygens_on_Hf": 0.73}}, "Si_O_Si_bridges": 45, "oxygens_on_one_Si": 6, "O_O_bonds": 0}, "structure_from_the_learned_potentials": {"cell_angstrom": [10.5, 10.5, 29.0], "elements": "Si O Si Si Si O O O O Si O O Si O O O O O Si O O Si O O Si Si O Si O Si O O O O Si O O Si O Si O O O Si Si O Si Si Si O Si O O O Si O O O O O O O O Si O O O O O Si O O Hf O Hf O O O O O O Hf O O O Hf Hf O Hf O O Hf Hf Hf O O Hf O Hf O O Hf Hf Hf O Hf O O O Hf O O Hf Hf Hf O O O O O O Hf O O Hf O O O O O O O O O O Hf O O Hf Hf O O O O Ca O O O Pb O O Pb O Ca O Pb O Ca Ca Pb", "tags": "0000100111000100000111001101100111011011100001101100001110011011110010002212121222122121222221112111211221222211221221211221112222211111121111111111111111111111", "positions_angstrom": [[8.664, 9.329, 6.224], [10.185, 8.838, 6.163], [7.684, 6.596, 6.077], [7.259, 2.282, 8.503], [7.607, 8.195, 13.626], [2.057, 10.131, 6.145], [5.978, 1.662, 7.709], [2.561, 5.233, 10.675], [3.96, 6.591, 12.328], [2.838, 2.405, 9.026], [9.453, 3.037, 5.23], [3.985, 9.291, 7.62], [4.941, 5.082, 6.25], [9.979, 10.352, 9.836], [10.035, 4.465, 7.479], [1.264, 8.725, 8.209], [8.048, 9.364, 7.744], [1.68, 3.224, 8.276], [7.469, 8.053, 8.544], [6.439, 8.132, 12.452], [3.587, 7.402, 9.637], [2.028, 9.909, 12.29], [6.226, 5.941, 5.734], [8.746, 0.332, 5.614], [5.298, 4.361, 9.143], [3.811, 6.268, 10.79], [8.416, 2.32, 7.388], [8.8, 0.613, 10.724], [4.232, 3.17, 9.225], [5.539, 1.998, 6.163], [4.389, 0.881, 5.893], [0.51, 6.152, 12.264], [0.029, 7.94, 10.507], [7.868, 1.485, 9.732], [3.386, 0.126, 6.934], [2.352, 2.038, 10.494], [0.262, 4.812, 9.906], [2.026, 5.938, 6.098], [7.602, 10.157, 11.378], [6.627, 8.906, 11.034], [6.782, 3.733, 9.083], [6.88, 1.986, 5.241], [7.811, 8.13, 5.476], [4.512, 8.522, 8.921], [0.859, 4.606, 8.393], [9.277, 1.418, 12.01], [2.356, 2.385, 12.053], [1.22, 8.806, 6.587], [1.089, 4.983, 11.29], [5.142, 5.317, 10.458], [9.922, 4.499, 5.85], [8.8, 5.603, 5.455], [1.813, 5.718, 7.699], [5.887, 7.891, 8.403], [10.436, 7.688, 12.119], [1.172, 3.61, 12.22], [7.5, 9.65, 14.348], [4.932, 5.23, 7.854], [3.539, 5.602, 5.632], [1.933, 9.724, 10.644], [1.635, 1.013, 12.659], [0.9, 5.006, 5.334], [5.237, 9.309, 10.262], [0.682, 9.217, 9.708], [7.676, 8.022, 10.126], [9.006, 7.811, 12.862], [4.967, 3.49, 5.939], [1.839, 7.519, 5.845], [0.873, 8.824, 12.848], [8.409, 1.913, 5.817], [7.998, 6.759, 7.692], [3.024, 1.074, 8.178], [6.193, 5.257, 22.244], [7.305, 3.507, 21.953], [2.651, 8.194, 17.555], [10.026, 0.004, 21.756], [0.862, 1.868, 19.961], [7.636, 1.758, 23.767], [6.008, 1.607, 20.086], [4.827, 1.754, 23.719], [10.025, 3.5, 21.752], [3.529, 0.004, 23.343], [3.082, 1.49, 17.504], [2.057, 0.003, 21.951], [7.307, 0.009, 21.954], [1.31, 2.224, 17.212], [0.942, 1.754, 22.233], [6.093, 5.427, 20.084], [0.943, 8.754, 22.235], [2.385, 8.755, 23.765], [2.384, 1.757, 23.759], [8.781, 3.504, 23.341], [0.943, 5.253, 22.234], [6.0, 3.548, 19.428], [8.844, 1.328, 19.976], [8.615, 1.748, 15.137], [6.194, 8.758, 22.242], [4.974, 3.758, 17.817], [7.874, 6.028, 16.415], [9.128, 6.276, 18.015], [4.777, 0.007, 21.76], [10.082, 7.119, 19.603], [9.73, 3.242, 19.626], [8.78, 0.006, 23.342], [7.638, 5.255, 23.77], [7.361, 2.271, 16.572], [10.079, 1.755, 23.712], [4.828, 5.256, 23.718], [2.056, 7.004, 21.952], [6.191, 1.757, 22.243], [3.847, 6.42, 18.186], [1.078, 6.983, 18.308], [3.53, 7.003, 23.344], [3.527, 3.504, 23.343], [10.499, 10.476, 19.455], [10.024, 7.003, 21.752], [4.827, 8.754, 23.715], [7.07, 0.42, 17.66], [2.384, 5.254, 23.764], [0.028, 3.772, 17.863], [6.346, 8.841, 20.13], [8.783, 7.004, 23.343], [7.637, 8.76, 23.769], [3.684, 2.844, 12.768], [3.801, 5.054, 16.723], [2.056, 4.068, 16.496], [4.776, 7.004, 21.759], [10.079, 5.252, 23.709], [4.776, 3.504, 21.76], [2.056, 3.506, 21.947], [10.079, 8.749, 23.711], [7.804, 3.348, 18.669], [0.818, 8.741, 20.198], [4.556, 5.547, 15.039], [7.267, 4.222, 16.087], [0.543, 5.58, 16.924], [0.064, 5.187, 20.134], [7.305, 7.008, 21.959], [7.409, 0.019, 19.554], [5.394, 7.24, 19.268], [4.014, 8.814, 18.925], [1.313, 9.719, 17.804], [1.025, 1.438, 15.428], [8.958, 9.155, 19.206], [6.18, 9.199, 16.346], [3.869, 8.998, 16.07], [10.074, 1.13, 17.72], [2.199, 6.67, 16.1], [3.619, 0.455, 19.616], [9.706, 5.794, 15.544], [3.347, 9.575, 13.084], [3.586, 0.774, 15.258], [6.497, 7.235, 17.609], [4.918, 4.654, 13.103], [5.878, 1.546, 15.516], [7.037, 1.17, 13.491], [7.251, 7.205, 14.85], [3.408, 7.575, 14.263], [10.306, 2.324, 13.717], [10.149, 10.185, 16.066]]}, "structure_after_r2SCAN": {"cell_angstrom": [10.5, 10.5, 29.0], "elements": "Si O Si Si Si O O O O Si O O Si O O O O O Si O O Si O O Si Si O Si O Si O O O O Si O O Si O Si O O O Si Si O Si Si Si O Si O O O Si O O O O O O O O Si O O O O O Si O O Hf O Hf O O O O O O Hf O O O Hf Hf O Hf O O Hf Hf Hf O O Hf O Hf O O Hf Hf Hf O Hf O O O Hf O O Hf Hf Hf O O O O O O Hf O O Hf O O O O O O O O O O Hf O O Hf Hf O O O O Ca O O O Pb O O Pb O Ca O Pb O Ca Ca Pb", "tags": "0000100111000100000111001101100111011011100001101100001110011011110010002212121222122121222221112111211221222211221221211221112222211111121111111111111111111111", "positions_angstrom": [[8.664, 9.329, 6.224], [10.185, 8.838, 6.163], [7.684, 6.596, 6.077], [7.259, 2.282, 8.503], [7.627, 8.268, 13.579], [2.057, 10.131, 6.145], [5.978, 1.662, 7.709], [2.572, 5.239, 10.65], [3.988, 6.584, 12.307], [2.848, 2.411, 9.02], [9.453, 3.037, 5.23], [3.985, 9.291, 7.62], [4.941, 5.082, 6.25], [9.982, 10.363, 9.766], [10.035, 4.465, 7.479], [1.264, 8.725, 8.209], [8.048, 9.364, 7.744], [1.68, 3.224, 8.276], [7.469, 8.053, 8.544], [6.446, 8.173, 12.427], [3.594, 7.4, 9.633], [2.06, 9.942, 12.24], [6.226, 5.941, 5.734], [8.746, 0.332, 5.614], [5.308, 4.358, 9.134], [3.829, 6.258, 10.778], [8.416, 2.32, 7.388], [8.828, 0.619, 10.682], [4.25, 3.161, 9.204], [5.539, 1.998, 6.163], [4.389, 0.881, 5.893], [0.536, 6.183, 12.246], [0.036, 7.964, 10.494], [7.862, 1.494, 9.726], [3.386, 0.126, 6.934], [2.376, 2.053, 10.488], [0.264, 4.839, 9.898], [2.026, 5.938, 6.098], [7.643, 10.155, 11.326], [6.639, 8.928, 11.007], [6.799, 3.747, 9.05], [6.88, 1.986, 5.241], [7.811, 8.13, 5.476], [4.512, 8.522, 8.921], [0.859, 4.606, 8.393], [9.337, 1.431, 11.941], [2.367, 2.414, 12.043], [1.22, 8.806, 6.587], [1.102, 5.009, 11.276], [5.159, 5.314, 10.441], [9.922, 4.499, 5.85], [8.8, 5.603, 5.455], [1.813, 5.718, 7.699], [5.887, 7.891, 8.403], [10.46, 7.72, 12.107], [1.175, 3.628, 12.184], [7.516, 9.732, 14.272], [4.932, 5.23, 7.854], [3.539, 5.602, 5.632], [1.937, 9.758, 10.599], [1.663, 1.032, 12.634], [0.9, 5.006, 5.334], [5.248, 9.333, 10.235], [0.684, 9.233, 9.691], [7.673, 8.004, 10.12], [9.027, 7.853, 12.835], [4.967, 3.49, 5.939], [1.839, 7.519, 5.845], [0.907, 8.859, 12.812], [8.409, 1.913, 5.817], [7.998, 6.759, 7.692], [3.024, 1.074, 8.178], [6.182, 5.332, 22.079], [7.294, 3.582, 21.788], [2.636, 8.256, 17.448], [10.016, 0.08, 21.591], [0.839, 1.957, 19.763], [7.625, 1.833, 23.602], [5.997, 1.668, 19.927], [4.816, 1.83, 23.554], [10.014, 3.575, 21.587], [3.518, 0.079, 23.177], [3.086, 1.572, 17.373], [2.046, 0.079, 21.785], [7.296, 0.084, 21.789], [1.295, 2.292, 17.115], [0.931, 1.829, 22.068], [6.078, 5.491, 19.944], [0.932, 8.83, 22.07], [2.374, 8.83, 23.6], [2.373, 1.832, 23.594], [8.77, 3.58, 23.175], [0.932, 5.328, 22.069], [5.962, 3.616, 19.296], [8.825, 1.402, 19.813], [8.599, 1.831, 15.018], [6.183, 8.834, 22.077], [4.944, 3.831, 17.694], [7.854, 6.057, 16.318], [9.115, 6.321, 17.886], [4.766, 0.082, 21.594], [10.071, 7.202, 19.449], [9.694, 3.329, 19.475], [8.77, 0.082, 23.177], [7.627, 5.331, 23.605], [7.357, 2.328, 16.465], [10.068, 1.83, 23.547], [4.817, 5.331, 23.553], [2.045, 7.08, 21.787], [6.18, 1.833, 22.078], [3.807, 6.485, 18.1], [1.055, 7.057, 18.156], [3.519, 7.079, 23.179], [3.516, 3.58, 23.178], [10.48, 10.552, 19.295], [10.013, 7.078, 21.587], [4.816, 8.829, 23.55], [7.027, 0.47, 17.512], [2.373, 5.329, 23.599], [-0.029, 3.828, 17.706], [6.329, 8.911, 19.97], [8.772, 7.08, 23.178], [7.626, 8.836, 23.604], [3.682, 2.916, 12.75], [3.766, 5.136, 16.627], [2.043, 4.129, 16.408], [4.765, 7.08, 21.594], [10.068, 5.328, 23.544], [4.765, 3.58, 21.595], [2.045, 3.581, 21.782], [10.068, 8.825, 23.546], [7.764, 3.425, 18.521], [0.806, 8.82, 20.032], [4.599, 5.648, 14.991], [7.249, 4.266, 15.935], [0.52, 5.638, 16.791], [0.071, 5.262, 19.97], [7.294, 7.083, 21.794], [7.396, 0.083, 19.4], [5.356, 7.297, 19.167], [3.974, 8.884, 18.826], [1.297, 9.8, 17.646], [1.036, 1.534, 15.321], [8.944, 9.232, 19.036], [6.192, 9.19, 16.253], [3.88, 9.041, 15.983], [10.029, 1.18, 17.546], [2.201, 6.722, 15.981], [3.619, 0.534, 19.481], [9.676, 5.828, 15.416], [3.401, 9.591, 12.977], [3.605, 0.848, 15.197], [6.471, 7.249, 17.514], [4.989, 4.675, 13.126], [5.859, 1.679, 15.373], [7.03, 1.245, 13.406], [7.255, 7.295, 14.805], [3.431, 7.632, 14.191], [10.295, 2.385, 13.656], [10.196, 10.231, 15.905]]}, "run_times": ["melt and quench of 2 cells with the learned potential PET-MAD, 64 runs (160 atoms): 2,418 to 5,605 s each on 4 vCPUs (AMD EPYC, Intel Xeon).", "r²SCAN relaxation, 128 runs (160 atoms): 101 to 1,026 s each on 16 vCPUs (AMD EPYC, Intel Xeon).", "HSE06 single point, 4 runs (160 atoms): 413 to 654 s each on 16 vCPUs (AMD EPYC)."]}